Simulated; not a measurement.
{"formula": "Bi2ScO4I", "space_group": "P4/mmm", "property": "band gap", "method": {"name": "HSE06, without phonons or spin–orbit coupling, but for the values that name the coupling", "program": "dft", "known_error": "In our tests on 56 compounds of Tl, Pb or Bi, HSE06 without spin–orbit coupling missed the measured gap by 0.5 eV on average, and was usually too wide."}, "notes": ["The change that spin–orbit coupling makes to the gap is from HSE06 made self-consistent with it.", "In our tests on 16 gaps under 4 eV, HSE06 with the coupling was 0.2 eV narrower than measured on average, and it can be 1 eV narrower in an ionic crystal."], "structure": {"cell": {"a": 3.813, "c": 9.644}, "sites": [["Bi", "2g", 0, 0, 0.2492], ["Sc", "1c", 0.5, 0.5, 0], ["O", "4i", 0, 0.5, 0.1319], ["I", "1d", 0.5, 0.5, 0.5]], "relaxed_in": "r²SCAN", "starting_structure": "a calculated one from the Open Quantum Materials Database"}, "values": {"band_gap_eV": 2.34, "gap_type": "indirect", "valence_top_at": "X", "conduction_bottom_at": "Γ", "least_direct_gap_eV": 2.91, "least_direct_gap_at": "Γ", "band_gap_with_spin_orbit_eV": 1.88, "least_direct_gap_with_spin_orbit_eV": 2.15}, "ground_state": {"method": "r²SCAN", "program": "dft", "energy_above_hull_meV_per_atom": 56, "band_gap_eV": 1.92, "band_gap_with_spin_orbit_eV": 1.46, "magnetic_order": "none"}, "run_times": {"this_property": ["HSE06 single point with band energies, 2 runs (8 atoms): 11 s (36 k-points, bands at 1 k-point) and 12 s (72 k-points, bands at 3 k-points) on 16 vCPUs (Intel Xeon).", "HSE06+SOC single point with band energies (8 atoms, 36 k-points, bands at 1 k-point): 55 s on 16 vCPUs (Intel Xeon).", "Together these used 21 vCPU-minutes."]}}